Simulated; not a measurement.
{"formula": "MoSi2", "space_group": "P6_222", "property": "a dopant's or impurity's charge states, levels and formation energy", "of": {"defect": "interstitial Ti"}, "series": ["Guests between the atoms in MoSi2 (P6_222)", "Ti between the atoms in different crystals"], "results": {"r²SCAN": {"method": {"name": "r²SCAN supercell at one k-point, searched from several starting structures in PBEsol, corrected for its size, and set against HSE06's band edges, with the energies of the states that are stable or nearly so from a larger supercell of 162 atoms at four k-points", "program": "VASP 6.6.1 for the supercells and the alignment of the band edges, and our DFT code for the host's permittivities, gap in HSE06 and competing phases, with our own scripts for the search, the relaxations and the size correction", "known_error": "As it's run here, against 10 measured levels of interstitials (all in Si or Ge), this method was 0.08 eV off on average, or 7% of the gap (18% at worst), where guessing mid-gap is 27% off. Any that it didn't find in the gap (2) count as at its edge. That passed our mark. For impurities of all sorts it missed our pass mark in Ge, since it lacked over a fifth of the levels and it often mistook the change from one guest to another: 29 levels were 24% of the gap off on average, and mostly too high. The tests of the method as it's run here weren't blind: the calculation, and our rules for which values count, were refined after results on those cases had been seen, though nothing was fitted to them. Formation energies were checked only for 8 interstitial 3d metals in Si, and were 0.43 eV (16%) from measured ones on average, and mostly too low.", "formation_energies": "They are VASP's, all lowered by 0.08 eV, which is our DFT code's difference from it on single points at a charge of 0, each with its own elements. That is because VASP's PAW files here are lighter."}, "values": {"host_band_gap_in_HSE06_eV": 0.54, "stable_charges": [2, 0], "further_charges_may_be_stable": true, "transition_levels": [{"charges": "+2/0", "above_valence_band_eV": 0.21, "below_conduction_band_eV": 0.33}], "formation_energy_with_fermi_level_at_valence_band_top_eV": {"+3": 8.42, "+2": 7.88, "+1": 8.16, "0": 8.3}, "formation_energy_with_fermi_level_in_mid_gap_eV": 8.3, "growth_for_these_energies": {"favours_the_defect": "most", "chemical_potentials_from_elements_at_0_K_eV": {"Ti": -1.24}, "in_equilibrium_with": ["solid Ti₂MoSi₂ from Alexandria"]}, "capture_of_a_carrier": {"check_of_the_relaxation_energy": {"method": "r²SCAN in VASP, on its own structures, corrected for each cell's size", "in_the_first_supercell_at_one_k_point_eV": 0.09, "in_162_atoms_with_four_k_points_eV": 0.1}, "charge_before": 1, "captures": "hole", "zero_phonon_line_eV": 0.28, "relaxation_energy_eV": 0.09, "mean_phonon_energy_meV": null, "huang_rhys_factor": null, "classical_barrier_to_nonradiative_capture_eV": null, "emission_peak_if_radiative_eV": 0.19, "emission_width_at_300_K_eV": 0.16}}, "bader_charges": {"method": "Bader's partition of r²SCAN's density in our DFT code, on VASP's structures and spins, in units of e. They are usually much smaller than formal charges.", "doubt": "For this defect, or for many in silicon, our DFT code warned of the partition, or left some electrons in basins without a nucleus. So all these charges may be far off.", "by_the_cell's_charge": {"+2": {"guest": 0.9, "nearest_neighbours": [{"element": "Mo", "count": 2, "mean_charge": 0.08, "in_the_perfect_crystal": 0.18}, {"element": "Si", "count": 6, "mean_charge": -0.27, "in_the_perfect_crystal": -0.09}]}, "0": {"guest": 0.64, "nearest_neighbours": [{"element": "Mo", "count": 2, "mean_charge": -0.01, "in_the_perfect_crystal": 0.18}, {"element": "Si", "count": 4, "mean_charge": -0.29, "in_the_perfect_crystal": -0.09}]}}}, "second_code": {"method": "Our DFT code repeated the stable states in r²SCAN as single points on VASP's structures and spins, with its own PAW files and its own energies of the elements. It then searched each for a lower electronic state, with the spin free and the atoms held. The structures, the band edges, any change in a larger supercell and any hydrogen-like estimate are taken from the first calculation, so those aren't checked.", "levels_above_valence_band": {"(+2/0)": {"VASP_eV": 0.21, "dft_eV": 0.2, "difference_as_percent_of_the_gap": -1.7}}, "formation_energy_from_the_elements_in_mid_gap": {"VASP_eV": 7.14, "dft_eV": 7.07, "difference_as_percent": -1.1}, "search_by_charge": {"+2": "It found no state more than 0.05 eV lower.", "0": "It found no state more than 0.05 eV lower."}}}, "HSE06": {"method": {"name": "HSE06 supercell at one k-point, with the atoms relaxed from where r²SCAN left them after a search in PBEsol, and corrected for its size, with r²SCAN's changes of energy in a larger supercell of 162 atoms at four k-points", "program": "Our DFT code, after the semilocal runs in VASP 6.6.1, with our own scripts for the search, the relaxations and the size correction", "known_error": "As it's run here, against 9 measured levels of interstitials (all in Si or Ge), this method was 0.13 eV off on average, or 12% of the gap (28% at worst), where guessing mid-gap is 26% off. Any that it didn't find in the gap (2) count as at its edge. That missed our pass mark, since it lacked over a fifth of the levels. It gave no value for 1 more. For impurities of all sorts it missed our pass mark in Ge, since it lacked over a fifth of the levels and it often mistook the change from one guest to another: 30 levels were 24% of the gap off on average, and mostly too high. The tests of the method as it's run here weren't blind: the calculation, and our rules for which values count, were refined after results on those cases had been seen, though nothing was fitted to them."}, "values": {"host_band_gap_eV": 0.54, "stable_charges": [2, 0], "further_charges_may_be_stable": true, "transition_levels": [{"charges": "+2/0", "above_valence_band_eV": 0.11, "below_conduction_band_eV": 0.42}]}}, "DD-RSH-CAM": {"method": {"name": "DD-RSH-CAM supercell at one k-point, with the atoms relaxed from where r²SCAN left them after a search in PBEsol, and corrected for its size, with r²SCAN's changes of energy in a larger supercell of 162 atoms at four k-points", "program": "Our DFT code, after the semilocal runs in VASP 6.6.1, with our own scripts for the search, the relaxations and the size correction", "known_error": "As it's run here, against 9 measured levels of interstitials (all in Si or Ge), this method was 0.23 eV off on average, or 20% of the gap (54% at worst), and mostly too high, where guessing mid-gap is 26% off. Any that it didn't find in the gap (2) count as at its edge. That missed our pass mark, since it lacked over a fifth of the levels. It gave no value for 1 more. For impurities of all sorts it missed our pass mark in Ge, since it lacked over a fifth of the levels and it often mistook the change from one guest to another: 30 levels were 23% of the gap off on average, and mostly too high. The tests of the method as it's run here weren't blind: the calculation, and our rules for which values count, were refined after results on those cases had been seen, though nothing was fitted to them."}, "values": {"host_band_gap_eV": 0.36, "stable_charges": [2, 0], "further_charges_may_be_stable": true, "transition_levels": [{"charges": "+2/0", "above_valence_band_eV": 0.02, "below_conduction_band_eV": 0.34}]}}}, "agreement": "The functionals r²SCAN, HSE06 and DD-RSH-CAM agree that this defect can turn positive (a donor level), and that it is stable at a charge of +2 and 0. A level counts here however deep it is, and needn't dope the crystal. Further charges may be stable in each. The one level that can be compared is (+2/0): r²SCAN, HSE06 and DD-RSH-CAM put it 39%, 20% and 6% of the way up their gaps, and differ by 33% of the gap. These results aren't independent: the hybrids start from r²SCAN's structures and spins, or from each other's, and try no other charge, and r²SCAN takes HSE06's band edges.", "formation_energy_from_the_elements_in_mid_gap": {"about": "The guest comes from its element at 0 K, and any atom that it replaces returns to its own, so no compound limits their chemical potentials. The Fermi level is in the middle of HSE06's gap, and each method has its own lowest charge there. The elements have r²SCAN's structures and magnetic orders in each method, but for weak moments and moves worth under 0.05 eV, and any change that r²SCAN found in a larger supercell is added in each. Unless it's noted otherwise, the r²SCAN and rev-vdW-DF2 values are VASP's, shifted by our DFT code's difference from it on single points in r²SCAN. The HSE06 value comes from the same code and supercells as its levels, with no dispersion forces. The rev-vdW-DF2 value comes from single points in VASP on r²SCAN's structures and spins, at each charge within 0.5 eV of the lowest in r²SCAN. HSE06's and rev-vdW-DF2's formation energies haven't been checked against measurements. HSE06's value rests on elemental Ti, and a hybrid is poorly suited to a metal with partly filled d bands.", "r²SCAN": {"program": "VASP, shifted towards our DFT code", "charge": 0, "energy_eV": 7.07}, "HSE06": {"program": "our DFT code", "charge": 0, "energy_eV": 7.05, "by_charge_with_fermi_level_at_valence_band_top_eV": {"+2": 6.83, "0": 7.05}}, "rev-vdW-DF2": {"program": "VASP, shifted towards our DFT code", "charge": 0, "energy_eV": 6.94}, "agreement": {"on_the_sign": "they agree", "spread_eV": 0.13, "spread_as_percent_of_the_mean_size": 2}}, "explaining_quantities": {"about": "These are for the first supercell, and the charges that came out stable, except those whose energy is only an estimate. Each functional relaxes from the last one's structure, and stops once it's predicted to gain under 8 meV more (16 in r²SCAN, after its first step), so distances may be a few hundredths of an Å off its own minimum, or still the last one's. One k-point can split bonds that should be equal, by as much as 6% for a soft centre in a narrow gap, and so a splitting of that size doesn't show a real distortion. A guest's move off its site may be false too. Orbitals are Kohn–Sham ones at the supercell's one k-point, which misses the band edges, and count from that functional's own valence-band top with no correction for the cell's charge, so they aren't transition levels. The nearest atoms needn't all be bonded.", "host_band_edges_on_r²SCAN's_structure_with_the_mean_potentials_aligned": {"r²SCAN": {"valence_band_top_eV": 0.0, "conduction_band_bottom_eV": 0.16}, "HSE06": {"valence_band_top_eV": -0.21, "conduction_band_bottom_eV": 0.32}}, "host_static_permittivity_in_r²SCAN_principal_values": [47.0, 55.0, 55.0], "r²SCAN": {"moments_and_shares": "within VASP's atomic spheres", "by_charge": {"+2": {"nearest_atoms_Å": {"Si": [2.22, 2.22, 2.6, 2.6, 2.63, 2.64], "Mo": [2.49, 2.5]}, "largest_move_of_a_host_atom_Å": 1.13, "the_cell's_moment_μB": 0, "highest_filled_orbital": {"eV": -0.39, "percent_on_the_guest": 2}, "lowest_empty_orbital": {"eV": 0.22, "percent_on_the_guest": 19}}, "0": {"no_atom_moved_in_this_functional": true, "nearest_atoms_Å": {"Si": [2.23, 2.23, 2.29, 2.29], "Mo": [2.37, 2.37]}, "largest_move_of_a_host_atom_Å": 0.67, "the_cell's_moment_μB": 0, "highest_filled_orbital": {"eV": -0.31, "percent_on_the_guest": 18}, "lowest_empty_orbital": {"eV": 0.45, "percent_on_the_guest": 1}}}}, "HSE06": {"moments_and_shares": "Hirshfeld's and Voronoi's, in our DFT code", "by_charge": {"+2": {"nearest_atoms_Å": {"Si": [2.2, 2.21, 2.59, 2.6, 2.62, 2.65], "Mo": [2.49, 2.49]}, "largest_move_of_a_host_atom_Å": 1.12, "the_cell's_moment_μB": 0, "highest_filled_orbital": {"eV": -0.42, "percent_on_the_guest": 1}, "lowest_empty_orbital": {"eV": 0.6, "percent_on_the_guest": 14}}, "0": {"nearest_atoms_Å": {"Si": [2.22, 2.22, 2.28, 2.29], "Mo": [2.38, 2.38]}, "largest_move_of_a_host_atom_Å": 0.67, "the_cell's_moment_μB": 0, "highest_filled_orbital": {"eV": -0.37, "percent_on_the_guest": 8}, "lowest_empty_orbital": {"eV": 0.82, "percent_on_the_guest": 1}}}}, "DD-RSH-CAM": {"moments_and_shares": "Hirshfeld's and Voronoi's, in our DFT code", "by_charge": {"+2": {"nearest_atoms_Å": {"Si": [2.21, 2.21, 2.6, 2.6, 2.63, 2.64], "Mo": [2.49, 2.49]}, "largest_move_of_a_host_atom_Å": 1.13, "the_cell's_moment_μB": 0, "highest_filled_orbital": {"eV": -0.42, "percent_on_the_guest": 1}, "lowest_empty_orbital": {"eV": 0.41, "percent_on_the_guest": 14}}, "0": {"nearest_atoms_Å": {"Si": [2.23, 2.23, 2.29, 2.29], "Mo": [2.38, 2.38]}, "largest_move_of_a_host_atom_Å": 0.67, "the_cell's_moment_μB": 0, "highest_filled_orbital": {"eV": -0.35, "percent_on_the_guest": 12}, "lowest_empty_orbital": {"eV": 0.62, "percent_on_the_guest": 1}}}}}, "structure": {"host": {"relaxed_in": "r²SCAN", "relaxed_by": "our DFT code", "cell": {"a": 4.584, "c": 6.577}, "sites": [["Mo", "3c", 0.5, 0, 0], ["Si", "6i", 0.1639, 0.3278, 0]], "starting_structure": "a calculated one from the Materials Project"}, "defect_in_r²SCAN": {"supercell_vectors_Å": [[0.0, -7.94, -6.577], [0.0, -7.94, 6.577], [-9.168, 0.0, -6.577]], "the_16_nearest_atoms_from_the_guest_by_charge_Å": {"+2": [["Si", 1.14, -0.7, -1.77], ["Si", -1.26, 0.68, 1.7], ["Mo", -1.84, 1.01, -1.34], ["Mo", 1.94, -1.19, 1.05], ["Si", 1.79, 1.6, 0.99], ["Si", -0.49, -2.35, 1.01], ["Si", -1.65, -1.63, -1.25], ["Si", 0.6, 2.25, -1.24], ["Mo", -0.55, 2.9, 0.99], ["Mo", -2.83, -1.02, 0.98], ["Mo", 2.91, 0.9, -1.23], ["Mo", 0.65, -3.03, -1.24], ["Mo", 0.6, 0.94, 3.2], ["Si", -3.04, 1.71, 0.78], ["Si", 0.61, -1.71, 3.16], ["Mo", 0.64, 0.93, -3.49]], "0": [["Si", -0.92, 1.34, 1.52], ["Si", 0.73, -1.45, -1.52], ["Si", -0.54, -1.85, 1.24], ["Si", -1.86, 0.44, -1.26], ["Mo", 1.95, -0.41, 1.27], ["Mo", 0.64, 1.87, -1.31], ["Si", 1.68, 2.2, 1.05], ["Si", 2.78, 0.34, -1.08], ["Mo", -1.65, -2.33, -1.07], ["Mo", -2.84, -0.29, 1.08], ["Mo", -0.54, -0.34, 3.29], ["Mo", -0.55, -0.32, -3.31], ["Si", -1.66, 3.01, -1.13], ["Si", 1.8, -2.96, 1.1], ["Si", 1.81, 1.0, 3.29], ["Mo", -0.55, 3.72, 1.08]]}}}, "notes": {"on all the methods": ["Charges from +4 to 0 were calculated, in a supercell of 72 atoms whose images lie 10.3 Å apart. There, at one mean-value k-point, away from Γ, VASP relaxed 84 defect structures with PBEsol, and then, with r²SCAN, the best at each charge that the defect held. A relaxation stops, often at its first step in the second functional, once it is predicted to gain under 4 meV more in the first or 8 meV in the second (16 after its first step), and that gain is counted. One that runs out of steps may have up to 50 meV left. The size correction (after Kumagai and Oba) uses a static permittivity of 47 to 55 by axis. That permittivity may not be converged. Of the structures in PBEsol, 48 began from random places, at charges of +3, +2, +1 and 0, and nine of these came to no usable end. Where PBEsol left other forms near the best there, the lowest few were relaxed in r²SCAN too. Last, five in PBEsol began from the best structure of a nearby charge. That stage, with its finds carried to nearby charges, lowered the first supercell's own state by 0.33 eV at +3, 0.37 eV at +2 and 0.37 eV at +1.", "Only its likeliest places and some random ones were calculated, so a lower one may have been missed.", "A guest that takes a host atom's site, and leaves that atom between the others, can count as this defect too, but the search often misses such forms. The values aren't compared with those of the two as separate defects, which may cost less.", "Only the nearest neighbours are listed, so longer bonds may be left out.", "Every value leaves out spin–orbit coupling, which in r²SCAN hardly changes the host's gap.", "The host was relaxed with its symmetry kept. On a coarser k-mesh that both codes took, VASP's gap with the supercell's PAW files differs from our DFT code's in HSE06 by +0.002 eV (+0.4%), and in DD-RSH-CAM by −0.005 eV (−1.4%).", "DD-RSH-CAM's share of exact exchange comes from the electronic permittivity in r²SCAN, and wasn't made self-consistent. Fitted to the screening in the random-phase approximation on r²SCAN's bands, its inverse range is 1.50 Å⁻¹.", "The search can still miss a lower structure. In 91 settled defects of a random sample, twelve further random starting structures at each charge that they held lowered the least energy at some Fermi level by over 0.1 eV in 11, in r²SCAN's first supercell. The median of those falls was 0.4 eV (17% of the gap), and the largest 1.9 eV. Counting unstable charges too, 27 of 424 states fell by over 0.1 eV. This record's values include no such further random structures.", "At a charge of +3, +2 and +1, the stage with random starts replaced the search's earlier state, for a gain of under 0.5 eV. That earlier state didn't go on to any larger supercell or hybrid, where it could be the lower. ", "To scale any error here, 0.1 eV is 19% of this crystal's gap in HSE06. The tests and other runs of ours that the methods' notes cite mostly used earlier builds of the programs."], "on r²SCAN": ["Aligned by the mean electrostatic potential, HSE06's valence-band top lies 0.21 eV below r²SCAN's, and its conduction-band bottom 0.16 eV above r²SCAN's, whose gap is 0.16 eV with the supercell's settings. Unless it is said below, a deep level stays put while those edges move, so its depth changes by that edge's shift.", "With r²SCAN, VASP also relaxed the states that are stable or nearly so in a larger supercell, of 162 atoms whose images lie 13.2 Å apart, and corrected them likewise. That changed their energies by +0.02 eV at +2, +0.04 eV at +1 and −0.15 eV at 0. In that cell they and the perfect crystal were last relaxed with four k-points in place of one, which by itself changed their energies by up to 0.03 eV. The results include those changes, while the structures and the relaxation that follows a capture are the first cell's. Any other charge takes the change of the nearest one that was repeated. Counting from the valence-band top, the first cell alone gave (+2/+1) at 0.26 eV; (+1/0) at 0.33 eV.", "The level (+2/0) takes more than one electron at once, but there the charge +1 lies 0.07 eV higher, so near that a negative U isn't shown.", "At a charge of +2, it has 6 Si at 2.22 to 2.64 Å and 2 Mo at 2.50 Å, and one Si atom has moved 1.1 Å away from it. At a charge of 0, it has 4 Si at 2.23 to 2.29 Å and 2 Mo at 2.37 Å.", "From its element at 0 K, whatever else that would form, it costs 1.24 eV less.", "At a charge of +1 the defect can capture a hole from the valence-band top, which frees 0.28 eV. The atoms then move, by 0.8 amu^½ Å in mass-weighted distance, and give 0.09 eV to phonons, so the emission peaks at 0.19 eV. Of that relaxation, 0.03 eV is the correction for the cell's size, mostly for the ions' polarisation beyond it. The motion and its forces are only those within the cell. They relax too little within the cell for the phonons' energy to be told from noise, but by a classical estimate the band is 0.16 eV wide at half its height at 300 K. As it came, that energy is 38 meV, for a Huang–Rhys factor of 2.5, which is only for information. The two states' parabolas cross 0.09 eV up, which is the classical barrier to capture without light. Any error in HSE06's gap passes into these energies. This capture is at the level (+2/+1), 0.28 eV above the valence-band top and 0.26 eV below the conduction-band bottom. That isn't among the levels above, since the state at a charge of +1 misses being stable by 0.07 eV where it comes nearest. In that state, with one unpaired electron and 31% of the atoms' spin on one Ti, it has 6 Si at 2.21 to 2.63 Å and 2 Mo at 2.51 Å, and 2 Si atoms have moved 0.8 to 1.1 Å away from it. This isn't the light of a transition within Ti's own d or f shells, which wasn't calculated. With so little relaxation the barrier can't be told from noise either. In our tests of an earlier version of this method in GaN, emission peaks were 0.15 to 0.9 eV too low, or 4 to 26% of its gap.", "Where Ti has a partly filled d or f shell, its levels are less sure, since r²SCAN misplaces such a shell. No run was made at a negative charge, since the search stops where PBEsol shows no level of the defect's own for more electrons, so such a state isn't ruled out. That near the valence-band top, and at so high a charge, (+2/0) may not lie in the gap at all, given the error of the correction for the cell's size.", "With the Fermi level at the valence-band top, the formation energy is 9.33 eV at a charge of +4. By these runs that charge is never stable, and in a larger cell the defect may not keep it.", "At a charge of +3, where it isn't stable, the last carriers may be the band's own, which only so small a cell holds near the defect.", "The chemical potentials rest on energies at 0 K in r²SCAN, by our DFT code, of the elements, the host and any competing phases, each relaxed within its symmetry and searched for lower magnetic states in small cells. Those phases were picked from lists of known and predicted crystals by earlier calculations and learned potentials' estimates, so one may have been missed. Unmeasured cells that seem to be only the host with a little of the guest weren't counted.", "The potentials depend on a compound of which our lists have no measured structure. If it isn't really so stable, the defect would usually cost less."], "on HSE06": ["Our DFT code then relaxed the perfect cell and five of the defect's structures in HSE06, on the same lattice. The perfect cell's atoms hardly moved. The valence-band top and the gap of 0.54 eV are HSE06's by our DFT code for the crystal's own cell, whose atoms were relaxed likewise, but on a k-mesh and with its symmetry kept. That hardly changed the gap.", "At each structure's end our DFT code searched for a lower electronic state, with the net spin free. The atoms were held in that search, so it can miss a state that is lower only once they have moved. For the states that count it found none more than 0.03 eV lower.", "With r²SCAN, VASP also relaxed the states that are stable or nearly so in a larger supercell, of 162 atoms whose images lie 13.2 Å apart, and corrected them likewise. That changed their energies by +0.02 eV at +2, +0.04 eV at +1 and −0.15 eV at 0. In that cell they and the perfect crystal were last relaxed with four k-points in place of one, which by itself changed their energies by up to 0.03 eV. HSE06 wasn't run in that cell, and its energies at those charges are given the same changes. Any other charge takes the change of the nearest one that was repeated.", "As the Fermi level rises through the gap, the defect's charge goes from +2 to 0. (+2/0) lies 0.11 eV above the valence-band top and 0.42 eV below the conduction-band bottom. It takes more than one electron at once (negative U), and there the charge +1 lies 0.14 eV higher. No negative state was found to be stable in the gap.", "Counting from the valence-band top, the study from r²SCAN's energies, in the same gap, has (+2/0) at 0.21 eV.", "At a charge of +2, it has 6 Si at 2.20 to 2.65 Å and 2 Mo at 2.49 Å, and one Si atom has moved 1.1 Å away from it. At a charge of 0, it has 4 Si at 2.22 to 2.29 Å and 2 Mo at 2.38 Å.", "At a charge of +4 it can rearrange, but the best such structure that was found misses being stable by 0.79 eV where it comes nearest: it has 5 Si at 2.28 to 2.75 Å and 2 Mo at 2.38 to 2.43 Å, and one Si atom has moved 1.8 Å away from it.", "The defect's own relaxation in HSE06 gained 0.01 eV at +4, 0.01 eV at +3, 0.01 eV at +2, 0.01 eV at +1 and 0.01 eV at 0.", "The following capture's numbers are only for information, and aren't settled, since one of its two states isn't counted as stable. At a charge of +2 the defect can capture an electron from the conduction-band bottom, which frees 0.29 eV. The atoms then move, by 0.8 amu^½ Å in mass-weighted distance, and give 0.11 eV to phonons, so the emission peaks at 0.17 eV. Of that relaxation, 0.04 eV is the correction for the cell's size, mostly for the ions' polarisation beyond it. The motion and its forces are only those within the cell. They relax too little within the cell for the phonons' energy to be told from noise, but by a classical estimate the band is 0.18 eV wide at half its height at 300 K. As it came, that energy is 38 meV, for a Huang–Rhys factor of 2.9, which is only for information. The two states' parabolas cross 0.07 eV up, which is the classical barrier to capture without light. Any error in HSE06's gap passes into these energies. This capture is at the level (+2/+1), 0.25 eV above the valence-band top and 0.29 eV below the conduction-band bottom. That isn't among the levels above, since the state at a charge of +1 misses being stable by 0.14 eV where it comes nearest. In that state, with one unpaired electron and 32% of the atoms' spin on one Ti, it has 6 Si at 2.20 to 2.63 Å and 2 Mo at 2.49 to 2.53 Å, and one Si atom has moved 1.1 Å away from it.", "Where Ti has a partly filled d or f shell, its levels are less sure, since its starting structures and spins come from semilocal functionals, and a hybrid too can misplace such a shell. No run was made at a negative charge, since the search stops where PBEsol shows no level of the defect's own for more electrons, so such a state isn't ruled out. That near the valence-band top, and at so high a charge, (+2/0) may not lie in the gap at all, given the error of the correction for the cell's size."], "on DD-RSH-CAM": ["Our DFT code then relaxed the perfect cell and five of the defect's structures in DD-RSH-CAM, on the same lattice. The perfect cell's atoms hardly moved. The valence-band top and the gap of 0.36 eV are DD-RSH-CAM's by our DFT code for the crystal's own cell, whose atoms were relaxed likewise, but on a k-mesh and with its symmetry kept. That hardly changed the gap. DD-RSH-CAM's share of exact exchange falls from 100% at short range to 4% at long range, which is the inverse of the crystal's electronic permittivity, and is half way between at 0.3 Å. Where a band edge is made of d levels whose shell isn't full, DD-RSH-CAM's gap can be far too wide: by 1 to 3 eV in the monoxides from MnO to NiO (Liu et al., 2020, J. Phys.: Condens. Matter 32, 015502). In our tests it is 0.7 eV too wide in TiO₂, whose shell is empty, and in LiCoO₂, whose cobalt has no moment, it is 6.5 eV where HSE06 gives 4.2.", "At each structure's end our DFT code searched for a lower electronic state, with the net spin free. The atoms were held in that search, so it can miss a state that is lower only once they have moved. For the states that count it found none more than 0.03 eV lower.", "With r²SCAN, VASP also relaxed the states that are stable or nearly so in a larger supercell, of 162 atoms whose images lie 13.2 Å apart, and corrected them likewise. That changed their energies by +0.02 eV at +2, +0.04 eV at +1 and −0.15 eV at 0. In that cell they and the perfect crystal were last relaxed with four k-points in place of one, which by itself changed their energies by up to 0.03 eV. DD-RSH-CAM wasn't run in that cell, and its energies at those charges are given the same changes. Any other charge takes the change of the nearest one that was repeated.", "As the Fermi level rises through the gap, the defect's charge goes from +2 to 0. (+2/0) lies 0.02 eV above the valence-band top and 0.34 eV below the conduction-band bottom. It takes more than one electron at once (negative U), and there the charge +1 lies 0.14 eV higher. No negative state was found to be stable in the gap.", "Counting from the valence-band top, the study from r²SCAN's energies, in HSE06's gap of 0.5 eV, has (+2/0) at 0.21 eV. That puts (+2/0) 0.33 eV below HSE06's conduction-band bottom.", "At a charge of +2, it has 6 Si at 2.21 to 2.64 Å and 2 Mo at 2.49 Å, and one Si atom has moved 1.1 Å away from it. At a charge of 0, it has 4 Si at 2.23 to 2.29 Å and 2 Mo at 2.38 Å.", "The defect's own relaxation in DD-RSH-CAM gained 0.01 eV at +4, 0.01 eV at +3, 0.01 eV at +2, 0.01 eV at +1 and 0.01 eV at 0.", "The following capture's numbers are only for information, and aren't settled, since one of its two states isn't counted as stable. At a charge of +2 the defect can capture an electron from the conduction-band bottom, which frees 0.20 eV. The atoms then move, by 0.8 amu^½ Å in mass-weighted distance, and give 0.10 eV to phonons, so the emission peaks at 0.10 eV. Of that relaxation, 0.04 eV is the correction for the cell's size, mostly for the ions' polarisation beyond it. The motion and its forces are only those within the cell. They relax too little within the cell for the phonons' energy to be told from noise, but by a classical estimate the band is 0.17 eV wide at half its height at 300 K. As it came, that energy is 38 meV, for a Huang–Rhys factor of 2.6, which is only for information. The two states' parabolas cross 0.03 eV up, which is the classical barrier to capture without light. Any error in DD-RSH-CAM's gap passes into these energies. This capture is at the level (+2/+1), 0.16 eV above the valence-band top and 0.20 eV below the conduction-band bottom. That isn't among the levels above, since the state at a charge of +1 misses being stable by 0.14 eV where it comes nearest. In that state, with one unpaired electron, it has 6 Si at 2.20 to 2.63 Å and 2 Mo at 2.49 to 2.52 Å, and one Si atom has moved 1.1 Å away from it.", "Where Ti has a partly filled d or f shell, its levels are less sure, since its starting structures and spins come from semilocal functionals, and a hybrid too can misplace such a shell. No run was made at a negative charge, since the search stops where PBEsol shows no level of the defect's own for more electrons, so such a state isn't ruled out. That near the valence-band top, and at so high a charge, (+2/0) may not lie in the gap at all, given the error of the correction for the cell's size."]}, "run_times": ["HSE06 single point, with a search for lower states, in our DFT code, 2 runs (72 to 73 atoms): 599 to 1,145 s each on 8 vCPUs (Intel Xeon).", "HSE06 relaxation, with a search for lower states, in our DFT code, 6 runs (72 to 73 atoms): 132 to 846 s each on 8 vCPUs (Intel Xeon).", "HSE06 band edges of the host in our DFT code, 2 runs (9 atoms): 13 s each on 16 vCPUs (AMD EPYC, Intel Xeon).", "HSE06 relaxation of the host's own cell in our DFT code (9 atoms): 14 s on 8 vCPUs (AMD EPYC).", "DD-RSH-CAM single point, with a search for lower states, in our DFT code, 2 runs (72 to 73 atoms): 350 to 482 s each on 8 vCPUs (AMD EPYC, Intel Xeon).", "DD-RSH-CAM relaxation, with a search for lower states, in our DFT code, 6 runs (72 to 73 atoms): 276 to 1,152 s each on 8 vCPUs (Intel Xeon).", "DD-RSH-CAM band edges of the host in our DFT code, 2 runs (9 atoms): 18 to 73 s each on 16 vCPUs (Intel Xeon).", "DD-RSH-CAM relaxation of the host's own cell in our DFT code (9 atoms): 30 s on 8 vCPUs (Intel Xeon).", "HSE06 single point of a reference in our DFT code (2 atoms): 21 s on 8 vCPUs (AMD EPYC).", "r²SCAN single point, with a search for lower states, in our DFT code, 3 runs (72 to 73 atoms): 38 to 89 s each on 8 vCPUs (AMD EPYC, Intel Xeon).", "r²SCAN single point of a reference in our DFT code (2 atoms): 6 s on 8 vCPUs (AMD EPYC)."]}